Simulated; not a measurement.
{"material": "amorphous Sc₂Si₂O₇ on GaAs", "family": "amorphous insulators on silicon, germanium and other cubic channels", "design": {"channel": "GaAs", "host": "Si", "guest": "Sc", "share": 0.5, "nitrogen": 0}, "what": "one periodic stack of amorphous Sc₂Si₂O₇ and GaAs(001), with two interfaces", "formula": "Ga48Sc26As40O103Si26", "method": "A stack is periodic, with two abrupt interfaces on GaAs(001), and has no native oxide, interlayer, hydrogen or fixed charge. Both of the channel's faces end in Ga. The insulator has just enough extra anions to take the electrons of the faces' cut bonds. The insulator was melted and quenched between the faces by the learned potential PET-MAD, with every mass set to 25 u, under restraints that keep the channel whole, its back bonds free of anions, the anions apart and the film unpolarised. Then r²SCAN relaxed it for up to about eight steps at one k-point, with the channel's inner planes held, and lined up the two sides by the potentials at their atoms. The insulator's edges are medians over 6 cells of the glass alone, which PET-MAD quenched and r²SCAN relaxed. They are from PBE0 with 1/ε∞ of exact exchange, in one snapshot of PET-MAD's zero-point and 300 K vibrations. The channel's edges are HSE06's at r²SCAN's lattice, with the valence edge raised as spin–orbit coupling raises r²SCAN's. The code is our DFT code, but for the channel's lattice and spin–orbit shift and the glass's ε∞, which are VASP's.", "check_against_measurements": {"summary": "This method failed its check, against internal photoemission from one group on 12 channels and photoemission from seven groups on silicon. Between channels, a change in the insulator's conduction edge over the channel's valence edge was 0.68 eV off (root mean square), where 0.5 was allowed and predicting no change gives 0.70. A change of insulator was 0.69 eV off for electrons, against 0.64, and 0.87 for holes, against 0.92. Without silica, both were about twice as far off as predicting no change. Against internal photoemission, the conduction edges of insulators other than silica lay 0.5 eV too low on silicon, on average, and 0.5 eV too high on germanium. Barriers for holes were 0.7 eV too high on average, and Al₂O₃'s and HfO₂'s on silicon 0.9 to 2.3 eV too high. Nine of the alloy channels weren't compared, SiGe among them. The channel's gap, which the barrier for electrons subtracts, is unchecked, as are the density, the permittivity and the bonds.", "properties": {}}, "caveats": ["The potential feels no long-range field, and it sets where the ions near the interface end up, and so the interface's dipole. Melting eight pairs again in r²SCAN moved their mean barriers by up to 0.7 eV, and the standard errors leave that out.", "A stack has a gap if r²SCAN gives it over 0.3 eV at its one k-point. The others are averaged in, and the mean is unsound if they are the majority.", "By our own rule, a cell is partly crystallised if its cations' strongest Bragg peak is over half a perfect crystal's. Glassy ones have 0.15 to 0.4 of it, and some lie between.", "The hybrid's gaps of these glasses can miss those of real films by about 2 eV either way. Silica's is 9.9 eV against a measured 8.9 (Afanas'ev and Stesmans, 2000)."], "this_stack": {"electron_barrier_ev": 2.486, "hole_barrier_ev": 3.741, "r2scan_gap_at_one_k_point_ev": 1.803}, "mean_of_all_stacks": {"electron_barrier_ev": 2.485, "hole_barrier_ev": 3.744, "percent_with_a_gap": 100.0}, "partly_crystallised": false, "strongest_bragg_peak_of_the_cations": 0.183, "mean_atom_of_the_channel_faces": {"bonds_to_insulator_anions": 2.0, "bonds_to_insulator_cations": 0.125, "bonds_along_the_face": 0.0, "share_with_under_four_bonds": 0.125}, "largest_force_left_ev_angstrom": 0.335, "quench_ps": 14.1, "structure_from_learned_potential": {"lattice_angstrom": [[11.336, 0.0, 0.0], [0.0, 11.336, 0.0], [0.0, 0.0, 34.458]], "sites_fractional": [["Ga", 0.0229, 0.0323, 0.4134], ["Ga", 0.2234, 0.259, 0.416], ["Ga", 0.0212, 0.5174, 0.4057], ["Ga", 0.2311, 0.7114, 0.4008], ["Ga", 0.5254, 0.0262, 0.4108], ["Ga", 0.7476, 0.2304, 0.4047], ["Ga", 0.5688, 0.4925, 0.4285], ["Ga", 0.7447, 0.7261, 0.4146], ["As", 0.1289, 0.3774, 0.3664], ["As", 0.3714, 0.1372, 0.3752], ["As", 0.1278, 0.8804, 0.3736], ["As", 0.397, 0.6096, 0.3753], ["As", 0.6309, 0.3781, 0.3705], ["As", 0.884, 0.1178, 0.3676], ["As", 0.6297, 0.873, 0.3738], ["As", 0.875, 0.6247, 0.3689], ["Ga", 0.0021, 0.2523, 0.3276], ["Ga", 0.2563, 0.0056, 0.3311], ["Ga", 0.9999, 0.7539, 0.3297], ["Ga", 0.2602, 0.5048, 0.3293], ["Ga", 0.4962, 0.2534, 0.331], ["Ga", 0.7482, 0.9932, 0.3293], ["Ga", 0.5004, 0.7505, 0.3317], ["Ga", 0.7526, 0.5004, 0.3283], ["As", 0.125, 0.125, 0.2879], ["As", 0.375, 0.375, 0.2879], ["As", 0.125, 0.625, 0.2879], ["As", 0.375, 0.875, 0.2879], ["As", 0.625, 0.125, 0.2879], ["As", 0.875, 0.375, 0.2879], ["As", 0.625, 0.625, 0.2879], ["As", 0.875, 0.875, 0.2879], ["Ga", 0.0, 0.0, 0.2467], ["Ga", 0.25, 0.25, 0.2467], ["Ga", 0.0, 0.5, 0.2467], ["Ga", 0.25, 0.75, 0.2467], ["Ga", 0.5, 0.0, 0.2467], ["Ga", 0.75, 0.25, 0.2467], ["Ga", 0.5, 0.5, 0.2467], ["Ga", 0.75, 0.75, 0.2467], ["As", 0.125, 0.375, 0.2056], ["As", 0.375, 0.125, 0.2056], ["As", 0.125, 0.875, 0.2056], ["As", 0.375, 0.625, 0.2056], ["As", 0.625, 0.375, 0.2056], ["As", 0.875, 0.125, 0.2056], ["As", 0.625, 0.875, 0.2056], ["As", 0.875, 0.625, 0.2056], ["Ga", 0.0, 0.25, 0.1645], ["Ga", 0.25, 0.0, 0.1645], ["Ga", 0.0, 0.75, 0.1645], ["Ga", 0.25, 0.5, 0.1645], ["Ga", 0.5, 0.25, 0.1645], ["Ga", 0.75, 0.0, 0.1645], ["Ga", 0.5, 0.75, 0.1645], ["Ga", 0.75, 0.5, 0.1645], ["As", 0.125, 0.125, 0.1234], ["As", 0.375, 0.375, 0.1234], ["As", 0.125, 0.625, 0.1234], ["As", 0.375, 0.875, 0.1234], ["As", 0.625, 0.125, 0.1234], ["As", 0.875, 0.375, 0.1234], ["As", 0.625, 0.625, 0.1234], ["As", 0.875, 0.875, 0.1234], ["Ga", 0.9984, 0.9992, 0.0831], ["Ga", 0.2518, 0.2479, 0.0824], ["Ga", 0.996, 0.506, 0.0802], ["Ga", 0.2534, 0.7459, 0.0834], ["Ga", 0.5019, 0.0016, 0.0807], ["Ga", 0.7492, 0.253, 0.0809], ["Ga", 0.5113, 0.4936, 0.0825], ["Ga", 0.7504, 0.7481, 0.0801], ["As", 0.1149, 0.3606, 0.0408], ["As", 0.3933, 0.1442, 0.0401], ["As", 0.1287, 0.8725, 0.0438], ["As", 0.3833, 0.6172, 0.0448], ["As", 0.6369, 0.3831, 0.0353], ["As", 0.8609, 0.1143, 0.0421], ["As", 0.6103, 0.8628, 0.0365], ["As", 0.8709, 0.6277, 0.0365], ["Ga", 0.0083, 0.2062, 0.0013], ["Ga", 0.2584, 0.0089, 0.0119], ["Ga", 0.9725, 0.7911, 0.002], ["Ga", 0.2744, 0.4679, 0.0101], ["Ga", 0.4907, 0.2955, 0.9913], ["Ga", 0.745, 0.9756, 0.9973], ["Ga", 0.5211, 0.6974, 0.996], ["Ga", 0.7438, 0.5014, 0.9827], ["Si", 0.7445, 0.5306, 0.5479], ["O", 0.2942, 0.9782, 0.9603], ["O", 0.559, 0.2468, 0.9462], ["O", 0.1306, 0.8343, 0.8485], ["O", 0.169, 0.5593, 0.5817], ["O", 0.5531, 0.3468, 0.8741], ["Si", 0.4496, 0.0431, 0.8446], ["O", 0.8706, 0.924, 0.7017], ["O", 0.3234, 0.5517, 0.7576], ["Sc", 0.7749, 0.385, 0.6326], ["O", 0.108, 0.1567, 0.436], ["O", 0.9374, 0.1976, 0.9537], ["O", 0.7891, 0.4846, 0.59], ["O", 0.9117, 0.8627, 0.8202], ["O", 0.2327, 0.3464, 0.7816], ["O", 0.6148, 0.2608, 0.6444], ["Sc", 0.9086, 0.0238, 0.9292], ["Si", 0.0239, 0.2522, 0.652], ["O", 0.9016, 0.3275, 0.7685], ["O", 0.8286, 0.6498, 0.5415], ["Si", 0.3951, 0.0289, 0.4862], ["Si", 0.6371, 0.9664, 0.9042], ["O", 0.6796, 0.7868, 0.6942], ["Si", 0.9195, 0.6525, 0.7694], ["O", 0.8917, 0.9207, 0.9807], ["O", 0.6948, 0.9403, 0.7548], ["O", 0.3252, 0.4047, 0.8853], ["O", 0.1378, 0.9298, 0.7882], ["Si", 0.806, 0.2278, 0.7561], ["Si", 0.6206, 0.0534, 0.7705], ["Si", 0.3835, 0.5107, 0.7164], ["O", 0.186, 0.6509, 0.5154], ["O", 0.9202, 0.3431, 0.6689], ["Sc", 0.8328, 0.1291, 0.5537], ["Si", 0.0953, 0.5436, 0.874], ["O", 0.6505, 0.6225, 0.4402], ["Sc", 0.0656, 0.7974, 0.9062], ["Sc", 0.041, 0.5482, 0.9539], ["O", 0.0636, 0.4387, 0.9058], ["O", 0.488, 0.2859, 0.5542], ["O", 0.2567, 0.35, 0.4596], ["O", 0.4489, 0.6727, 0.9484], ["O", 0.7374, 0.0024, 0.8703], ["O", 0.8029, 0.2186, 0.6053], ["O", 0.0245, 0.7211, 0.9564], ["O", 0.0413, 0.4538, 0.5268], ["Sc", 0.0938, 0.1204, 0.4954], ["O", 0.5466, 0.022, 0.8098], ["O", 0.221, 0.1689, 0.9167], ["O", 0.1447, 0.6095, 0.43], ["Si", 0.7655, 0.8492, 0.7242], ["O", 0.3853, 0.1133, 0.5939], ["O", 0.7649, 0.4287, 0.5161], ["O", 0.0415, 0.7852, 0.5806], ["Si", 0.449, 0.4386, 0.8631], ["O", 0.2534, 0.041, 0.4895], ["O", 0.3429, 0.9446, 0.8369], ["O", 0.422, 0.9834, 0.5306], ["Si", 0.2704, 0.344, 0.6629], ["O", 0.7479, 0.0838, 0.6665], ["Si", 0.2039, 0.9501, 0.83], ["O", 0.9503, 0.2048, 0.518], ["O", 0.9801, 0.1169, 0.6636], ["O", 0.8605, 0.4274, 0.863], ["O", 0.0895, 0.2771, 0.8396], ["Sc", 0.7542, 0.8173, 0.5448], ["Sc", 0.6223, 0.6405, 0.6699], ["O", 0.7169, 0.1584, 0.7882], ["O", 0.9739, 0.6302, 0.8748], ["Sc", 0.9058, 0.3622, 0.492], ["O", 0.6624, 0.4542, 0.9324], ["Si", 0.0037, 0.8946, 0.5544], ["Si", 0.0424, 0.8336, 0.807], ["O", 0.3927, 0.2703, 0.6716], ["O", 0.9062, 0.8625, 0.9011], ["O", 0.9721, 0.8223, 0.5126], ["Si", 0.6973, 0.1482, 0.6282], ["Sc", 0.4364, 0.268, 0.6096], ["Sc", 0.1578, 0.4943, 0.4798], ["O", 0.9557, 0.5424, 0.7427], ["O", 0.6046, 0.5637, 0.5485], ["O", 0.4465, 0.9544, 0.4509], ["O", 0.8567, 0.5985, 0.8084], ["O", 0.3835, 0.4081, 0.9749], ["Sc", 0.5418, 0.2621, 0.7069], ["Sc", 0.8507, 0.4316, 0.715], ["Si", 0.872, 0.0618, 0.6892], ["Sc", 0.6074, 0.6427, 0.915], ["O", 0.2138, 0.2234, 0.5363], ["O", 0.3869, 0.1685, 0.8441], ["Sc", 0.6361, 0.2494, 0.4784], ["Si", 0.8902, 0.8781, 0.4761], ["O", 0.0434, 0.7162, 0.7815], ["Si", 0.3499, 0.4232, 0.7784], ["Sc", 0.7949, 0.8231, 0.8618], ["O", 0.7644, 0.9046, 0.496], ["Sc", 0.3331, 0.5509, 0.9288], ["O", 0.7154, 0.3054, 0.7285], ["O", 0.5216, 0.392, 0.4679], ["O", 0.8299, 0.7461, 0.75], ["O", 0.43, 0.4337, 0.8167], ["O", 0.1474, 0.2807, 0.6754], ["Si", 0.1882, 0.0598, 0.9436], ["Si", 0.6273, 0.3245, 0.9143], ["Sc", 0.9067, 0.3319, 0.9141], ["O", 0.5462, 0.1193, 0.7375], ["Si", 0.533, 0.6651, 0.5734], ["O", 0.0869, 0.9727, 0.9252], ["Si", 0.0264, 0.1498, 0.8435], ["O", 0.8732, 0.7903, 0.4403], ["O", 0.6894, 0.1529, 0.5236], ["O", 0.0454, 0.2788, 0.6068], ["O", 0.5514, 0.6391, 0.6188], ["Sc", 0.385, 0.3259, 0.5038], ["O", 0.3909, 0.6561, 0.5615], ["O", 0.7394, 0.5017, 0.6765], ["O", 0.5951, 0.7888, 0.5614], ["O", 0.9702, 0.994, 0.4637], ["O", 0.117, 0.5094, 0.8301], ["O", 0.2835, 0.4692, 0.6857], ["O", 0.7428, 0.2517, 0.8982], ["O", 0.875, 0.9528, 0.5666], ["O", 0.1838, 0.6304, 0.8983], ["Si", 0.2705, 0.5902, 0.5494], ["Sc", 0.5349, 0.109, 0.5513], ["Si", 0.8532, 0.5645, 0.8543], ["O", 0.436, 0.3833, 0.7398], ["O", 0.4896, 0.583, 0.7004], ["O", 0.6291, 0.1403, 0.4297], ["O", 0.9263, 0.1256, 0.8125], ["O", 0.4593, 0.1613, 0.4887], ["O", 0.6378, 0.8239, 0.9007], ["Sc", 0.0299, 0.6383, 0.5487], ["O", 0.2941, 0.4608, 0.5287], ["O", 0.6374, 0.0656, 0.5968], ["O", 0.4754, 0.5654, 0.8827], ["Sc", 0.2685, 0.0615, 0.555], ["O", 0.8704, 0.1302, 0.7303], ["O", 0.6654, 0.646, 0.9732], ["Sc", 0.254, 0.248, 0.8688], ["O", 0.1467, 0.0695, 0.848], ["O", 0.5145, 0.0198, 0.8866], ["Sc", 0.1483, 0.3657, 0.5694], ["O", 0.1374, 0.1092, 0.9868], ["O", 0.2042, 0.5508, 0.9708], ["O", 0.0042, 0.4445, 0.4525], ["O", 0.7016, 0.0125, 0.9442], ["Sc", 0.0673, 0.3892, 0.7932], ["O", 0.8889, 0.453, 0.9602], ["O", 0.7897, 0.2927, 0.452], ["O", 0.2804, 0.3574, 0.6156], ["O", 0.0969, 0.0007, 0.5475], ["O", 0.9435, 0.1512, 0.8826], ["Sc", 0.7856, 0.1562, 0.848], ["O", 0.7479, 0.6439, 0.8727]]}, "structure_after_r2scan": {"lattice_angstrom": [[11.336, 0.0, 0.0], [0.0, 11.336, 0.0], [0.0, 0.0, 34.458]], "sites_fractional": [["Ga", 0.0164, 0.0284, 0.4113], ["Ga", 0.2193, 0.2553, 0.4153], ["Ga", 0.0183, 0.5164, 0.4047], ["Ga", 0.2288, 0.7095, 0.401], ["Ga", 0.5209, 0.0201, 0.4122], ["Ga", 0.7416, 0.2261, 0.4041], ["Ga", 0.5671, 0.4841, 0.43], ["Ga", 0.7383, 0.7208, 0.4125], ["As", 0.1272, 0.3767, 0.366], ["As", 0.369, 0.133, 0.3757], ["As", 0.1253, 0.8774, 0.3732], ["As", 0.3946, 0.6086, 0.3752], ["As", 0.6265, 0.3745, 0.3705], ["As", 0.8794, 0.1173, 0.3665], ["As", 0.6251, 0.8706, 0.3736], ["As", 0.8721, 0.6215, 0.3678], ["Ga", 0.0003, 0.251, 0.3275], ["Ga", 0.2543, 0.0031, 0.3311], ["Ga", 0.9983, 0.752, 0.3294], ["Ga", 0.259, 0.5045, 0.3293], ["Ga", 0.4934, 0.25, 0.331], ["Ga", 0.7451, 0.9909, 0.3292], ["Ga", 0.4974, 0.7486, 0.3313], ["Ga", 0.7491, 0.4966, 0.3281], ["As", 0.125, 0.125, 0.2879], ["As", 0.375, 0.375, 0.2879], ["As", 0.125, 0.625, 0.2879], ["As", 0.375, 0.875, 0.2879], ["As", 0.625, 0.125, 0.2879], ["As", 0.875, 0.375, 0.2879], ["As", 0.625, 0.625, 0.2879], ["As", 0.875, 0.875, 0.2879], ["Ga", 0.0, 0.0, 0.2467], ["Ga", 0.25, 0.25, 0.2467], ["Ga", 0.0, 0.5, 0.2467], ["Ga", 0.25, 0.75, 0.2467], ["Ga", 0.5, 0.0, 0.2467], ["Ga", 0.75, 0.25, 0.2467], ["Ga", 0.5, 0.5, 0.2467], ["Ga", 0.75, 0.75, 0.2467], ["As", 0.125, 0.375, 0.2056], ["As", 0.375, 0.125, 0.2056], ["As", 0.125, 0.875, 0.2056], ["As", 0.375, 0.625, 0.2056], ["As", 0.625, 0.375, 0.2056], ["As", 0.875, 0.125, 0.2056], ["As", 0.625, 0.875, 0.2056], ["As", 0.875, 0.625, 0.2056], ["Ga", 0.0, 0.25, 0.1645], ["Ga", 0.25, 0.0, 0.1645], ["Ga", 0.0, 0.75, 0.1645], ["Ga", 0.25, 0.5, 0.1645], ["Ga", 0.5, 0.25, 0.1645], ["Ga", 0.75, 0.0, 0.1645], ["Ga", 0.5, 0.75, 0.1645], ["Ga", 0.75, 0.5, 0.1645], ["As", 0.125, 0.125, 0.1234], ["As", 0.375, 0.375, 0.1234], ["As", 0.125, 0.625, 0.1234], ["As", 0.375, 0.875, 0.1234], ["As", 0.625, 0.125, 0.1234], ["As", 0.875, 0.375, 0.1234], ["As", 0.625, 0.625, 0.1234], ["As", 0.875, 0.875, 0.1234], ["Ga", 0.9951, 0.0017, 0.0829], ["Ga", 0.2512, 0.2487, 0.0821], ["Ga", 0.995, 0.5056, 0.0806], ["Ga", 0.2517, 0.7469, 0.0838], ["Ga", 0.5004, 0.0034, 0.081], ["Ga", 0.7469, 0.2549, 0.0807], ["Ga", 0.5087, 0.4953, 0.0822], ["Ga", 0.7478, 0.7498, 0.0804], ["As", 0.1125, 0.3625, 0.0398], ["As", 0.3925, 0.1455, 0.0391], ["As", 0.1227, 0.8699, 0.0445], ["As", 0.381, 0.6207, 0.0447], ["As", 0.631, 0.3826, 0.0347], ["As", 0.8577, 0.1176, 0.0412], ["As", 0.6065, 0.8634, 0.0371], ["As", 0.8674, 0.6248, 0.0367], ["Ga", 0.0064, 0.2077, 0.0], ["Ga", 0.2553, 0.0056, 0.0145], ["Ga", 0.9664, 0.7904, 0.0026], ["Ga", 0.2717, 0.4735, 0.0099], ["Ga", 0.4855, 0.2975, 0.9892], ["Ga", 0.7377, 0.9785, 0.9979], ["Ga", 0.5165, 0.7022, 0.9956], ["Ga", 0.7308, 0.5021, 0.982], ["Si", 0.7333, 0.5246, 0.5488], ["O", 0.2888, 0.9689, 0.9631], ["O", 0.5518, 0.2527, 0.9432], ["O", 0.1155, 0.8399, 0.8475], ["O", 0.1537, 0.5534, 0.5823], ["O", 0.5402, 0.3569, 0.8716], ["Si", 0.4349, 0.0482, 0.8475], ["O", 0.844, 0.9332, 0.7046], ["O", 0.2775, 0.5508, 0.7581], ["Sc", 0.7434, 0.3924, 0.6333], ["O", 0.1005, 0.154, 0.4333], ["O", 0.9429, 0.2013, 0.9512], ["O", 0.7893, 0.483, 0.5899], ["O", 0.8996, 0.8791, 0.8206], ["O", 0.1887, 0.3447, 0.7869], ["O", 0.5978, 0.2766, 0.6536], ["Sc", 0.9029, 0.0189, 0.9318], ["Si", 0.9927, 0.2535, 0.6503], ["O", 0.8776, 0.3466, 0.7668], ["O", 0.8119, 0.6442, 0.5388], ["Si", 0.3857, 0.0258, 0.4868], ["Si", 0.6261, 0.9675, 0.9047], ["O", 0.6538, 0.791, 0.6977], ["Si", 0.8981, 0.6691, 0.7666], ["O", 0.8826, 0.9174, 0.9823], ["O", 0.6674, 0.9545, 0.7556], ["O", 0.3155, 0.4108, 0.8895], ["O", 0.1255, 0.9398, 0.7882], ["Si", 0.7801, 0.2464, 0.7566], ["Si", 0.5997, 0.0682, 0.7726], ["Si", 0.3459, 0.5094, 0.7184], ["O", 0.1728, 0.6462, 0.5169], ["O", 0.8895, 0.3464, 0.6665], ["Sc", 0.8367, 0.1421, 0.5561], ["Si", 0.0868, 0.5547, 0.8773], ["O", 0.6477, 0.6165, 0.4397], ["Sc", 0.0551, 0.7958, 0.9065], ["Sc", 0.0261, 0.5453, 0.964], ["O", 0.0521, 0.4593, 0.9117], ["O", 0.4431, 0.258, 0.5575], ["O", 0.2464, 0.3444, 0.46], ["O", 0.4438, 0.6787, 0.948], ["O", 0.7175, 0.0033, 0.8686], ["O", 0.7579, 0.2175, 0.6048], ["O", 0.0134, 0.7168, 0.9568], ["O", 0.0269, 0.4518, 0.5263], ["Sc", 0.0827, 0.1215, 0.4924], ["O", 0.5305, 0.0342, 0.8122], ["O", 0.2179, 0.1606, 0.9203], ["O", 0.1415, 0.6067, 0.4296], ["Si", 0.7377, 0.8601, 0.727], ["O", 0.3024, 0.0904, 0.6038], ["O", 0.7487, 0.4199, 0.5174], ["O", 0.017, 0.786, 0.5779], ["Si", 0.4312, 0.4464, 0.8632], ["O", 0.2443, 0.0408, 0.4874], ["O", 0.3298, 0.9495, 0.8382], ["O", 0.4071, 0.9864, 0.5325], ["Si", 0.2427, 0.3427, 0.6623], ["O", 0.7179, 0.0765, 0.6648], ["Si", 0.1915, 0.9551, 0.8302], ["O", 0.9402, 0.2096, 0.5156], ["O", 0.9484, 0.1201, 0.6633], ["O", 0.8699, 0.4319, 0.8581], ["O", 0.0688, 0.2825, 0.8579], ["Sc", 0.739, 0.8121, 0.5386], ["Sc", 0.5911, 0.6457, 0.6741], ["O", 0.7022, 0.1687, 0.7898], ["O", 0.9665, 0.6414, 0.8729], ["Sc", 0.8937, 0.3666, 0.491], ["O", 0.6486, 0.4633, 0.9302], ["Si", 0.9796, 0.8944, 0.5512], ["Si", 0.028, 0.8445, 0.806], ["O", 0.362, 0.2671, 0.6738], ["O", 0.8948, 0.8638, 0.9019], ["O", 0.9476, 0.823, 0.5099], ["Si", 0.657, 0.1596, 0.6327], ["Sc", 0.3971, 0.2224, 0.6141], ["Sc", 0.1479, 0.4916, 0.4796], ["O", 0.9171, 0.5768, 0.7325], ["O", 0.5926, 0.5522, 0.5533], ["O", 0.4415, 0.9494, 0.4526], ["O", 0.8559, 0.5975, 0.8055], ["O", 0.3801, 0.4134, 0.9751], ["Sc", 0.5142, 0.2785, 0.7103], ["Sc", 0.828, 0.4449, 0.7137], ["Si", 0.8404, 0.0683, 0.6895], ["Sc", 0.5979, 0.6448, 0.9142], ["O", 0.1921, 0.219, 0.5341], ["O", 0.3739, 0.1742, 0.8479], ["Sc", 0.6313, 0.2435, 0.4785], ["Si", 0.8745, 0.8789, 0.4719], ["O", 0.0234, 0.732, 0.778], ["Si", 0.303, 0.4254, 0.7813], ["Sc", 0.7844, 0.8277, 0.8619], ["O", 0.7437, 0.8983, 0.4894], ["Sc", 0.3227, 0.5629, 0.9291], ["O", 0.6847, 0.326, 0.7321], ["O", 0.5146, 0.3833, 0.4691], ["O", 0.7987, 0.7657, 0.7563], ["O", 0.3913, 0.4399, 0.8179], ["O", 0.1154, 0.2845, 0.6732], ["Si", 0.1832, 0.0505, 0.9466], ["Si", 0.6171, 0.3342, 0.9115], ["Sc", 0.907, 0.3377, 0.9136], ["O", 0.5238, 0.1364, 0.7407], ["Si", 0.5207, 0.661, 0.5745], ["O", 0.081, 0.967, 0.9271], ["Si", 0.0149, 0.1523, 0.8482], ["O", 0.8681, 0.7901, 0.4361], ["O", 0.6851, 0.1508, 0.5271], ["O", 0.0106, 0.2686, 0.6039], ["O", 0.538, 0.6493, 0.6206], ["Sc", 0.3691, 0.3168, 0.5046], ["O", 0.379, 0.6462, 0.5626], ["O", 0.7103, 0.51, 0.676], ["O", 0.5822, 0.7809, 0.5581], ["O", 0.9558, 0.9949, 0.4609], ["O", 0.1075, 0.5062, 0.8346], ["O", 0.2547, 0.4689, 0.6848], ["O", 0.7365, 0.2669, 0.8954], ["O", 0.8516, 0.9566, 0.5628], ["O", 0.1812, 0.6448, 0.897], ["Si", 0.2571, 0.5827, 0.5504], ["Sc", 0.5286, 0.1079, 0.5495], ["Si", 0.8502, 0.571, 0.8518], ["O", 0.3911, 0.3832, 0.7429], ["O", 0.4579, 0.578, 0.7039], ["O", 0.6262, 0.1344, 0.4298], ["O", 0.9267, 0.1699, 0.8126], ["O", 0.4563, 0.1558, 0.4889], ["O", 0.6296, 0.825, 0.9013], ["Sc", 0.0166, 0.6304, 0.5502], ["O", 0.2794, 0.4543, 0.529], ["O", 0.5525, 0.1002, 0.6081], ["O", 0.4631, 0.5742, 0.8809], ["Sc", 0.2432, 0.0535, 0.5545], ["O", 0.8331, 0.1479, 0.7282], ["O", 0.6588, 0.6487, 0.9728], ["Sc", 0.2448, 0.2521, 0.8752], ["O", 0.1367, 0.0762, 0.8483], ["O", 0.5, 0.019, 0.8891], ["Sc", 0.1298, 0.3551, 0.5688], ["O", 0.1311, 0.1023, 0.989], ["O", 0.1975, 0.5581, 0.9713], ["O", 0.9961, 0.444, 0.4515], ["O", 0.6951, 0.0139, 0.944], ["Sc", 0.0245, 0.3763, 0.8078], ["O", 0.8722, 0.4481, 0.9591], ["O", 0.7788, 0.2948, 0.4511], ["O", 0.2549, 0.3475, 0.6152], ["O", 0.072, 0.0002, 0.5431], ["O", 0.9208, 0.1226, 0.8822], ["Sc", 0.7719, 0.1585, 0.8487], ["O", 0.7406, 0.6453, 0.8698]]}, "definitions": "The barrier for holes is the channel's valence edge less the insulator's, and that for electrons is the insulator's conduction edge less the channel's. By our own rule, the glass's valence edge passes over one filled level for every 20 anions, which in oxides usually puts it 0.2 to 0.7 eV under the highest, and with nitrogen can put it further. Its conduction edge passes over up to as many empty levels that are spread over fewer than ten atoms.", "run_times": ["r²SCAN and HSE06 on the channel's crystal in our DFT code (8 atoms): 46 s on 16 vCPUs (Intel Xeon).", "melt, quench and vibrations of the glass with PET-MAD, 6 runs (110 atoms): 1,724 to 2,504 s each on 4 vCPUs (AMD EPYC).", "r²SCAN relaxation of the glass in our DFT code, 6 runs (110 atoms): 144 to 370 s each on 16 vCPUs (AMD EPYC, Intel Xeon).", "levels of the glass in our DFT code, once with HSE06 and twice with dielectric-dependent PBE0, 6 runs (110 atoms): 204 to 1,012 s each on 16 vCPUs (AMD EPYC).", "melt and quench of the insulator on the channel with PET-MAD, 10 runs (243 atoms): 618 to 1,673 s each on 16 vCPUs (AMD EPYC, Intel Xeon).", "r²SCAN relaxation of the stack in our DFT code, 10 runs (243 atoms): 191 to 976 s each on 16 vCPUs (AMD EPYC, Intel Xeon)."]}